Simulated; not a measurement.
{"formula": "BaSnO3", "space_group": "Pm-3m", "property": "the elastic constants, and the bulk, shear and Young's moduli", "method": {"name": "small strains, starting from the crystal as relaxed in rVV10", "program": "VASP 6.6.1", "run_in": "rVV10", "as_run": ["VASP strained the relaxed crystal, in rVV10."], "in_general": "The cell is strained slightly along each independent direction, its atoms are relaxed, and the elastic constants are read from the stresses, in the ground state's own method and magnetic order. The moduli are Hill's means for a dense polycrystal at 0 K. They say how a perfect crystal gives at first, and nothing of when it yields or breaks. Our DFT code, VASP or ABINIT gives the forces and stresses, and our own scripts fit the constants to them. Outside our DFT code they also relax the atoms, and they correct VASP's stress for its cutoff."}, "notes": ["VASP strained the relaxed crystal, in rVV10."], "values": {"bulk_modulus_in_GPa": 136, "shear_modulus_in_GPa": 90, "Young's_modulus_in_GPa": 220}, "structure": {"cell": {"a": 4.191}, "sites": [["Ba", "1a", 0, 0, 0], ["Sn", "1b", 0.5, 0.5, 0.5], ["O", "3c", 0, 0.5, 0.5]], "relaxed_in": "rVV10", "starting_structure": "a measured one from the Crystallography Open Database"}, "notes_on_the_results": {"notes": ["Elastic constants in GPa (atoms relaxed under strains of about 1%): C₁₁ = 254, C₁₂ = 76.8, C₄₄ = 90.2.", "A polycrystal, by Hill's mean: bulk modulus 136 GPa, shear modulus 89.6 GPa, Young's modulus 220 GPa, Poisson's ratio 0.23."]}, "run_times": {"this_calculation": ["The learned potential PET-OMat, finite-difference Hessian to precondition DFT's relaxation, 2 runs (5 atoms): 1 s each on 4 vCPUs (AMD EPYC).", "VASP, rVV10 relaxation in a fixed cell for the elastic constants, 2 runs (5 atoms, 16×16×16 k-mesh, 1 step): 3.3 to 3.7 min each on 16 vCPUs (AMD EPYC).", "Together these used 1.9 vCPU-hours."]}}